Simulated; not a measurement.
{"material": "ScAgSn", "space_group": "P-62m (189)", "method": "Plane-wave PAW DFT in our DFT code, on a perfect, fully ordered crystal, which may really be disordered, or stable only at another pressure or temperature. The main method, r²SCAN, relaxed it at 0 K within its space group, and searched its primitive cell for a lower electronic or magnetic state. Its Fermi surface is in r²SCAN, PBEsol, LAK (the meta-GGA of Lebeda, Aschebrock and Kümmel), HSE06 and r²SCAN with spin–orbit coupling, all from that structure and any moments, with no further search. Spin–orbit coupling is left out unless it's named. The interpolated bands were cut into sheets at a row of energies, for a thermal mean at 295 K, and Chambers's formula was summed over the electrons' semiclassical orbits on them, without magnetic breakdown. Except in any section on phonons, the scattering isn't calculated. Every state is assumed to have either the same mean free path λ or the same relaxation time, whose size then cancels from the weak-field Hall coefficient.", "definitions": "The Hall tensor R is that of E = (R B) × J, and is negative for electrons. Its mean is a third of its trace. The Hall density is 1/|eR|, from that mean, and counts the carriers only for a single round pocket. ρλ is the resistivity times an equal path, and its mean is that of the mean conductivity. The Hall mobility is the size of the mean R over the mean resistivity, so in an anisotropic metal it mixes directions. It's left out where the anisotropy is extreme, or puts it above the mobility for every choice of axes. The ballistic conductance is per area of the named plane. x lies along a, y in the plane of a and b, and z at right angles to both.", "tests": "Our tests, as shares of a Hall tensor's largest component (or of 0.5e-10 m³/C, if that is more), for assumed scattering: in the main method, finer meshes and sheets moved about 4,000 metals' tensors at 0 K by a median 0.3%, about one in 100 by over 10%, and the worst by 56%. Our own sum over the triangles stands in for the orbits where the usual sheets failed, where ρλ differs over tenfold between directions, or where the tensors at 0 and 295 K lie very far apart. In PBEsol, VASP with BoltzTraP2 repeated 131 cells of up to 8 atoms within a median 2.5% for equal paths and 5% for equal times, though a tenth were over about 20% off, and the worst 73%. The finer settings moved the mean transverse magnetoresistance at 100 T nm by a median 0.3% of itself and up to 20%, where it's over 0.001%. HSE06's k-mesh is twice as coarse as the others', and neither it nor the phonons' meshes were tested.", "lab_check": "Our Hall coefficients missed their lab check, which was fixed beforehand for equal paths. In 15 nonmagnetic compounds at room temperature, two of them silicides and none an aluminide, the main method's differed from the measured ones by a median 59%, with one sign wrong, and 5 of 14 elements' signs were wrong too. For equal times the compounds' differed by 57%, with no sign wrong. With the phonons' own scattering they differed by 39%, with no sign wrong, in the 14 that gave a value. Most of the measurements are of films or were read off figures, and three doubtful ones were left out. Other studies of three of our worst misses, which we looked for only afterwards, differ from those used by up to tenfold and lie nearer to ours, so these figures may overstate our errors up to twofold.", "doubts": ["Some of these results are doubtful; see the notes after them."], "with_the_phonons'_scattering": "Its phonons weren't calculated, so its stability is unchecked too.", "Hall_coefficient_at_295_K_for_assumed_scattering_1e-10_m3_C": {"r²SCAN": {"equal_mean_free_paths": {"field along a": -19.8, "field along c": 47.4, "mean": 2.63}, "equal_relaxation_times": {"field along a": -11.8, "field along c": 66.0, "mean": 14.1}}, "PBEsol": {"equal_mean_free_paths": {"field along a": -8.61, "field along c": 46.5, "mean": 9.77}, "equal_relaxation_times": {"field along a": -5.54, "field along c": 64.0, "mean": 17.6}}, "LAK": {"equal_mean_free_paths": {"field along a": -17.5, "field along c": 47.3, "mean": 4.11}, "equal_relaxation_times": {"field along a": -12.6, "field along c": 63.8, "mean": 12.9}}, "HSE06": {"equal_mean_free_paths": {"field along a": -27.1, "field along c": 51.1, "mean": -1.06}, "equal_relaxation_times": {"field along a": -15.3, "field along c": 72.3, "mean": 13.9}}, "r²SCAN with spin–orbit coupling": {"equal_mean_free_paths": {"field along a": -23.3, "field along c": 47.7, "mean": 0.392}, "equal_relaxation_times": {"field along a": -18.6, "field along c": 61.2, "mean": 8.03}}}, "its_mean_for_equal_paths": {"sign": "The methods disagree on its sign.", "range_across_methods_1e-10_m3_C": 10.8, "as_percent_of_their_mean_size": 300.0, "equal_times_give_the_opposite_sign_in": ["HSE06"]}, "from_that_mean": {"PBEsol": {"sign": "as of holes", "Hall_density_1e22_per_cm3": 0.639, "Hall_density_per_atom": 0.136, "Hall_mobility_for_each_nm_of_path_cm2_V_s": 1.59}}, "by_band_in_r²SCAN_for_equal_paths": {"about": "The bands near the Fermi level, upwards in energy, but for those with next to no part. Two that a screw axis sticks together on a face of the zone count as one.", "bands": [{"percent_of_the_conductivity": 1.8, "part_of_the_mean_Hall_coefficient_1e-10_m3_C": 3.65}, {"percent_of_the_conductivity": 14.1, "part_of_the_mean_Hall_coefficient_1e-10_m3_C": 12.3}, {"percent_of_the_conductivity": 26.1, "part_of_the_mean_Hall_coefficient_1e-10_m3_C": 14.8}, {"percent_of_the_conductivity": 58.0, "part_of_the_mean_Hall_coefficient_1e-10_m3_C": -27.7}, {"percent_of_the_conductivity": 0.1, "part_of_the_mean_Hall_coefficient_1e-10_m3_C": -0.336}]}, "magnetoresistance": {"about": "The rise of the resistivity in a field, in % and to no finer than 0.001, for equal paths. It depends only on the field times the path. A mean is over fields and currents along x, y and z. These values have no lab check.", "transverse_mean": {"r²SCAN": {"100 T nm": 1.5, "1000 T nm": 70.0}, "PBEsol": {"100 T nm": 1.5, "1000 T nm": 56.0}, "LAK": {"100 T nm": 1.5, "1000 T nm": 67.0}, "HSE06": {"100 T nm": 1.4, "1000 T nm": 78.0}, "r²SCAN with spin–orbit coupling": {"100 T nm": 1.4, "1000 T nm": 69.0}}, "longitudinal_mean": {"r²SCAN": {"100 T nm": 0.45, "1000 T nm": 11.0}, "PBEsol": {"100 T nm": 0.53, "1000 T nm": 12.0}, "LAK": {"100 T nm": 0.49, "1000 T nm": 12.0}, "HSE06": {"100 T nm": 0.4, "1000 T nm": 11.0}, "r²SCAN with spin–orbit coupling": {"100 T nm": 0.45, "1000 T nm": 12.0}}, "in_r²SCAN_at_100_T_nm": {"field along x": {"current along x": 0.69, "current along y": 2.2, "current along z": 1.8}, "field along y": {"current along x": 2.2, "current along y": 0.64, "current along z": 1.8}, "field along z": {"current along x": 0.51, "current along y": 0.51, "current along z": 0.013}}}, "Fermi_surface": {"r²SCAN": {"rho_lambda_1e-16_ohm_m2": {"along a": 93.8, "along c": 43.9, "mean": 68.0}, "mean_speed_1e5_m_s": 3.43, "ballistic_conductance_1e15_S_m2": {"(0001)": 0.142, "(10-10)": 0.0878, "(11-20)": 0.0854, "(10-11)": 0.13}}, "PBEsol": {"rho_lambda_1e-16_ohm_m2": {"along a": 86.5, "along c": 38.8, "mean": 61.4}, "mean_speed_1e5_m_s": 3.4, "ballistic_conductance_1e15_S_m2": {"(0001)": 0.158, "(10-10)": 0.0956, "(11-20)": 0.0934, "(10-11)": 0.146}}, "LAK": {"rho_lambda_1e-16_ohm_m2": {"along a": 90.7, "along c": 42.9, "mean": 66.1}, "mean_speed_1e5_m_s": 3.74, "ballistic_conductance_1e15_S_m2": {"(0001)": 0.145, "(10-10)": 0.0907, "(11-20)": 0.0885, "(10-11)": 0.134}}, "HSE06": {"rho_lambda_1e-16_ohm_m2": {"along a": 101.0, "along c": 47.8, "mean": 73.7}, "mean_speed_1e5_m_s": 4.15, "ballistic_conductance_1e15_S_m2": {"(0001)": 0.13, "(10-10)": 0.0812, "(11-20)": 0.0786, "(10-11)": 0.12}}, "r²SCAN with spin–orbit coupling": {"rho_lambda_1e-16_ohm_m2": {"along a": 94.6, "along c": 45.4, "mean": 69.5}, "mean_speed_1e5_m_s": 3.33, "ballistic_conductance_1e15_S_m2": {"(0001)": 0.137, "(10-10)": 0.0869, "(11-20)": 0.0844, "(10-11)": 0.127}}}, "at_0_K": {"Hall_coefficient_1e-10_m3_C": {"r²SCAN": {"equal_mean_free_paths": {"field along a": -23.1, "field along c": 42.3, "mean": -1.3}, "equal_relaxation_times": {"field along a": -20.3, "field along c": 59.0, "mean": 6.11}}, "PBEsol": {"equal_mean_free_paths": {"field along a": -3.1, "field along c": 44.4, "mean": 12.7}, "equal_relaxation_times": {"field along a": -12.3, "field along c": 59.4, "mean": 11.6}}, "LAK": {"equal_mean_free_paths": {"field along a": -25.7, "field along c": 39.4, "mean": -4.02}, "equal_relaxation_times": {"field along a": -20.0, "field along c": 58.2, "mean": 6.08}}, "HSE06": {"equal_mean_free_paths": {"field along a": -28.9, "field along c": 49.9, "mean": -2.61}, "equal_relaxation_times": {"field along a": -22.8, "field along c": 70.0, "mean": 8.14}}, "r²SCAN with spin–orbit coupling": {"equal_mean_free_paths": {"field along a": -30.9, "field along c": 43.0, "mean": -6.25}, "equal_relaxation_times": {"field along a": -25.6, "field along c": 57.1, "mean": 1.97}}}, "largest_change_of_a_component_with_finer_meshes_and_sheets_in_r²SCAN": {"equal_mean_free_paths": {"1e-10_m3_C": 0.033, "percent_of_the_largest_component": 0.1}, "equal_relaxation_times": {"1e-10_m3_C": 0.016, "percent_of_the_largest_component": 0.0}}}, "copper_calculated_likewise": {"Hall_coefficient_at_295_K_1e-10_m3_C": {"with_the_phonons'_scattering": {"r²SCAN": -0.399, "PBEsol": -0.389, "RPBE": -0.477}, "equal_mean_free_paths": {"r²SCAN": -0.357, "PBEsol": -0.358, "LAK": -0.35, "HSE06": -0.375}, "equal_relaxation_times": {"r²SCAN": -0.452, "PBEsol": -0.453, "LAK": -0.444, "HSE06": -0.472}}, "transverse_magnetoresistance_at_100_T_nm_percent": {"r²SCAN": 0.027, "PBEsol": 0.027, "LAK": 0.027, "HSE06": 0.028}}, "structure_in_r²SCAN": {"conventional_cell": {"lengths_A": [7.1559, 7.1559, 4.3246], "angles_deg": [90.0, 90.0, 120.0]}, "primitive_vectors_A": [[7.1559, 0.0, 0.0], [-3.5779, 6.1972, 0.0], [0.0, 0.0, 4.3246]], "fractional_sites": [["Sc", 0.4314, 0.0, 0.0], ["Sc", 0.0, 0.4314, 0.0], ["Sc", 0.5686, 0.5686, 0.0], ["Ag", 0.7522, 0.0, 0.5], ["Ag", 0.0, 0.7522, 0.5], ["Ag", 0.2478, 0.2478, 0.5], ["Sn", 0.0, 0.0, 0.0], ["Sn", 0.3333, 0.6667, 0.5], ["Sn", 0.6667, 0.3333, 0.5]]}, "notes_on_the_results": {"doubts": ["In r²SCAN its bands' parts of the mean Hall coefficient for equal paths nearly cancel, so unequal scattering could change even its sign.", "In r²SCAN its ρλ differs 2.1-fold between directions, so a polycrystal's Hall coefficient can lie far from this mean."]}, "run_times": ["r²SCAN relaxation of the crystal, with a search for lower electronic states, in our DFT code (9 atoms): 70 s on 32 vCPUs (AMD EPYC).", "r²SCAN Fermi sheets at 295 K, with their orbits in a magnetic field, in our DFT code (9 atoms): 203 s on 16 vCPUs (AMD EPYC 9755).", "r²SCAN Fermi sheets at 0 K, with their orbits in a magnetic field, in our DFT code, 2 runs (9 atoms): 18 to 55 s each on 16 vCPUs (AMD EPYC, AMD EPYC 9755).", "PBEsol Fermi sheets at 295 K, with their orbits in a magnetic field, in our DFT code (9 atoms): 66 s on 16 vCPUs (Intel Xeon).", "PBEsol Fermi sheets at 0 K, with their orbits in a magnetic field, in our DFT code (9 atoms): 20 s on 16 vCPUs (Intel Xeon).", "LAK Fermi sheets at 295 K, with their orbits in a magnetic field, in our DFT code (9 atoms): 66 s on 16 vCPUs (Intel Xeon).", "LAK Fermi sheets at 0 K, with their orbits in a magnetic field, in our DFT code (9 atoms): 43 s on 16 vCPUs (Intel Xeon).", "HSE06 Fermi sheets at 295 K, with their orbits in a magnetic field, in our DFT code (9 atoms): 83 s on 16 vCPUs (AMD EPYC).", "HSE06 Fermi sheets at 0 K, with their orbits in a magnetic field, in our DFT code (9 atoms): 165 s on 16 vCPUs (AMD EPYC 9755).", "r²SCAN with spin–orbit coupling Fermi sheets at 295 K, with their orbits in a magnetic field, in our DFT code (9 atoms): 150 s on 16 vCPUs (Intel Xeon).", "r²SCAN with spin–orbit coupling Fermi sheets at 0 K, with their orbits in a magnetic field, in our DFT code (9 atoms): 73 s on 16 vCPUs (AMD EPYC)."]}